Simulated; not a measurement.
{"material": "amorphous SiO₂/largely crystalline HfO₂ with an oxide layer of 75% Sc and 25% Zr", "family": "dipole layers between amorphous silica and largely crystalline hafnia", "design": {"dopant": "Sc", "codopant": "Zr", "share": 25}, "added_cations_1e14_per_cm2": {"Sc": 5.44, "Zr": 1.81}, "method": "Learned potentials made this structure. NEP89 quenched the two films, and PET-MAD relaxed them, and then, with every mass set to 25 u, melted the middle of the stack at 5000 K, held it at 3200 K for 4.5 ps, cooled it to 1400 K in 9 ps and then to 100 K, and relaxed it. r²SCAN at 500 eV (PAW, Γ point, dipole correction) then relaxed it for up to 12 steps, towards 0.12 eV/Å. Atoms tagged 0 stayed where the potentials put them, and those tagged 2 moved as one body. The undoped stacks' and crystalline oxides' values were calculated beforehand in the DFT code, with the same PAW files. A threshold shift is the vacuum step of a blank, which is the same stack with a layer of HfO₂, less this stack's.", "check_against_measurements": "This method missed its check: for six elements, differences between mean shifts were 0.32 V off, where 0.25 was allowed and predicting no change gives 0.44. That supports a large change's direction, and not its size. The other quantities are unchecked. Measured with Sc alone, in other stacks: −0.05 V for a whole film of its oxide, with fixed charge taken out (Adachi et al., ECS Transactions 11(4), 157, 2007). No measured shift was compared for Zr.", "limits": "There is no silicon channel, gate metal or fixed charge, and the layer was put at the interface by hand. The potentials have no explicit long-range electrostatics. PET-MAD's energies favour large dipoles more than r²SCAN's do, so it probably exaggerates differences between layers. The slab's free faces can set its gap. The melt's height is fixed by an assumed volume for each oxide, which the added thickness mostly repeats.", "note": "This is one small glass. Its step scatters from glass to glass by 0.6 to 1.2 V, depending on the layer, so only the mean of many is a prediction. A state's shares are as the DFT code divides it among the atoms, and another division would give other shares.", "zero_of_the_shifts": "The blank only adds HfO₂ to HfO₂, which should shift nothing, yet its vacuum step lies 0.26 ± 0.05 V from that of the stack with no layer, for an unknown cause. So the zero of these shifts is unsure by about that much, and those from the blank were mostly more negative than the measured ones. This layer's mean shift is negative from the blank and positive from the stack with no layer, so the calculation doesn't show which way it moves a threshold.", "threshold_shift_of_all_cells_V": {"mean": -0.124, "standard_error": 0.065, "cells": 127, "mean_from_the_stack_with_no_layer": 0.14}, "r2SCAN": {"vacuum_step_hafnia_less_silica_eV": -1.534, "slab_gap_eV": 4.255, "highest_filled_state_shares": {"O": 0.95, "Si": 0.02, "Hf": 0.01, "Sc": 0.01, "Zr": 0.01}, "lowest_empty_state_shares": {"O": 0.39, "Si": 0.0, "Hf": 0.6, "Sc": 0.01, "Zr": 0.0}, "threshold_shift_V": 0.432, "largest_force_left_eV_per_angstrom": 0.065, "dopants": {"Sc": {"effective_coordination_number": 4.89, "oxygen_bond_angstrom": 2.078, "share_of_its_oxygens_on_Si": 0.44, "share_of_its_oxygens_on_Hf": 0.68}, "Zr": {"effective_coordination_number": 5.16, "oxygen_bond_angstrom": 2.097, "share_of_its_oxygens_on_Si": 0.8, "share_of_its_oxygens_on_Hf": 0.2}}, "Si_O_Si_bridges": 38, "oxygens_on_one_Si": 20, "O_O_bonds": 0}, "structure_from_the_learned_potentials": {"cell_angstrom": [10.5, 10.5, 29.0], "elements": "O Si O Si O O Si Si O Si O Si O O O O Si O O O O Si Si O O O Si O O O O O Si O O O O Si O O O O Si O O Si Si Si O O O Si O O Si O O O O O O Si Si O O O O O Si Si Si Si O O O O O Hf O Hf O Hf O O O O Hf O O O Hf O O O Hf Hf O O O O O Hf O O O Hf O O O O O Hf Hf Hf Hf Hf Hf O O Hf O O O O Hf Hf O Hf O O Hf O Hf O O O O Hf Hf Hf O O O O O O Sc Sc O O O O Zr Sc O Sc Sc Zr O O O O O Sc O", "tags": "110001111000001110101000011001101010100010010100000011001001111111111100121211121111221212211211111221221222122112122122212212122222111122121211111111111111111111111", "positions_angstrom": [[4.397, 8.462, 13.526], [6.678, 2.659, 11.256], [5.775, 4.204, 5.584], [0.482, 7.724, 6.227], [7.397, 4.171, 7.594], [2.304, 3.85, 10.018], [8.314, 0.287, 10.953], [5.434, 8.746, 14.709], [7.068, 4.02, 12.003], [7.151, 4.893, 6.147], [1.87, 5.605, 8.463], [2.647, 4.184, 8.473], [4.549, 8.046, 6.485], [10.038, 4.964, 7.459], [6.867, 2.709, 9.659], [5.807, 6.007, 11.05], [5.859, 7.098, 9.901], [0.224, 9.252, 5.683], [7.379, 7.738, 9.851], [6.677, 8.81, 7.598], [7.712, 1.522, 11.806], [1.114, 0.074, 6.135], [10.056, 5.0, 5.827], [2.691, 8.866, 8.388], [0.391, 0.531, 7.504], [8.758, 4.928, 16.437], [0.914, 4.403, 10.763], [0.072, 7.45, 7.803], [1.223, 1.496, 5.354], [10.434, 5.513, 9.984], [0.988, 10.168, 13.296], [8.544, 4.627, 5.323], [3.369, 9.091, 9.931], [0.797, 4.043, 5.347], [3.84, 3.701, 14.015], [3.434, 2.932, 5.638], [7.122, 10.293, 9.951], [5.918, 7.465, 7.116], [4.088, 4.281, 7.737], [10.306, 6.548, 5.345], [4.02, 0.409, 12.903], [8.363, 1.619, 7.689], [0.286, 5.98, 8.483], [0.415, 7.464, 13.195], [2.669, 10.062, 6.189], [6.719, 5.582, 12.337], [9.507, 0.617, 8.311], [7.537, 9.067, 8.944], [5.611, 6.534, 8.408], [2.092, 7.518, 6.175], [8.942, 9.605, 8.416], [4.738, 3.371, 6.541], [1.115, 0.277, 15.891], [9.602, 0.887, 9.995], [7.131, 2.637, 8.078], [1.788, 3.089, 7.601], [5.849, 5.646, 13.672], [5.706, 2.26, 7.311], [6.842, 6.506, 6.179], [5.12, 2.196, 11.619], [2.443, 8.757, 11.218], [0.232, 0.456, 14.509], [3.84, 1.088, 11.435], [4.735, 8.228, 10.071], [1.484, 5.214, 12.02], [3.918, 0.147, 10.114], [8.908, 9.672, 11.925], [0.009, 3.193, 11.241], [2.21, 1.291, 16.555], [1.21, 6.05, 13.337], [1.808, 2.898, 5.963], [3.081, 8.616, 6.823], [8.871, 7.227, 15.215], [1.996, 9.035, 23.673], [9.057, 7.934, 19.765], [5.496, 9.033, 23.669], [9.123, 5.385, 19.972], [0.251, 6.716, 19.464], [5.329, 7.411, 15.674], [3.747, 2.636, 23.235], [2.039, 0.131, 20.115], [3.552, 1.336, 19.512], [7.022, 8.912, 14.239], [2.899, 0.372, 17.696], [3.749, 4.105, 21.844], [7.248, 4.104, 21.853], [4.763, 1.811, 14.156], [2.005, 6.592, 23.618], [0.568, 5.08, 14.465], [0.246, 4.108, 21.856], [7.246, 2.631, 23.24], [1.957, 5.5, 20.003], [5.471, 0.654, 19.828], [8.996, 6.591, 23.624], [3.794, 6.968, 19.648], [0.3, 1.214, 19.564], [10.494, 7.727, 17.529], [3.2, 1.738, 15.397], [1.805, 2.62, 19.466], [2.0, 3.784, 23.665], [7.25, 1.379, 21.653], [4.3, 5.557, 14.9], [3.754, 6.633, 21.659], [0.239, 1.382, 21.658], [3.758, 5.663, 18.166], [5.499, 5.222, 22.141], [0.244, 9.354, 21.859], [7.249, 6.632, 21.662], [5.479, 5.492, 20.05], [3.745, 9.353, 21.852], [8.994, 3.783, 23.673], [8.776, 4.267, 18.322], [2.213, 4.239, 18.161], [3.748, 7.884, 23.246], [1.597, 9.01, 17.288], [0.246, 7.887, 23.253], [8.996, 5.224, 22.149], [0.221, 10.295, 18.148], [5.498, 1.34, 23.605], [7.246, 7.884, 23.249], [3.745, 1.378, 21.653], [8.93, 0.14, 20.016], [7.248, 9.351, 21.855], [5.498, 6.589, 23.619], [7.134, 7.123, 19.555], [0.245, 2.636, 23.243], [9.367, 2.471, 18.945], [5.497, 10.467, 22.136], [0.248, 6.634, 21.667], [8.994, 9.035, 23.677], [1.995, 10.471, 22.142], [5.494, 3.781, 23.666], [5.441, 4.445, 18.213], [5.402, 8.091, 19.579], [4.028, 2.995, 18.385], [6.959, 3.118, 18.619], [1.994, 1.344, 23.61], [8.995, 10.471, 22.143], [7.355, 1.28, 19.31], [1.999, 5.224, 22.143], [9.264, 10.337, 14.786], [8.992, 1.34, 23.616], [7.165, 5.631, 18.21], [5.619, 4.864, 16.289], [2.375, 1.721, 11.494], [2.649, 4.804, 16.136], [1.921, 3.462, 14.85], [8.974, 9.234, 18.214], [6.598, 1.884, 14.724], [7.663, 0.332, 17.582], [7.487, 8.002, 17.657], [2.136, 7.942, 18.968], [8.806, 8.175, 13.402], [7.297, 0.255, 15.505], [0.432, 1.999, 13.992], [7.187, 6.53, 16.273], [10.273, 6.104, 16.064], [2.441, 8.652, 13.315], [1.426, 2.668, 16.874], [7.977, 6.606, 12.52], [2.72, 6.517, 13.764], [2.104, 8.431, 15.516], [0.317, 5.152, 18.01], [0.551, 1.473, 11.876], [5.267, 10.228, 15.382]]}, "structure_after_r2SCAN": {"cell_angstrom": [10.5, 10.5, 29.0], "elements": "O Si O Si O O Si Si O Si O Si O O O O Si O O O O Si Si O O O Si O O O O O Si O O O O Si O O O O Si O O Si Si Si O O O Si O O Si O O O O O O Si Si O O O O O Si Si Si Si O O O O O Hf O Hf O Hf O O O O Hf O O O Hf O O O Hf Hf O O O O O Hf O O O Hf O O O O O Hf Hf Hf Hf Hf Hf O O Hf O O O O Hf Hf O Hf O O Hf O Hf O O O O Hf Hf Hf O O O O O O Sc Sc O O O O Zr Sc O Sc Sc Zr O O O O O Sc O", "tags": "110001111000001110101000011001101010100010010100000011001001111111111100121211121111221212211211111221221222122112122122212212122222111122121211111111111111111111111", "positions_angstrom": [[4.409, 8.452, 13.431], [6.699, 2.655, 11.247], [5.775, 4.204, 5.584], [0.482, 7.724, 6.227], [7.397, 4.171, 7.594], [2.309, 3.847, 10.011], [8.318, 0.287, 10.937], [5.446, 8.746, 14.61], [7.104, 4.014, 11.984], [7.151, 4.893, 6.147], [1.87, 5.605, 8.463], [2.647, 4.184, 8.473], [4.549, 8.046, 6.485], [10.038, 4.964, 7.459], [6.884, 2.707, 9.655], [5.812, 5.999, 11.037], [5.861, 7.1, 9.897], [0.224, 9.252, 5.683], [7.382, 7.737, 9.844], [6.677, 8.81, 7.598], [7.723, 1.514, 11.801], [1.114, 0.074, 6.135], [10.056, 5.0, 5.827], [2.691, 8.866, 8.388], [0.391, 0.531, 7.504], [8.732, 4.928, 16.362], [0.912, 4.385, 10.744], [0.072, 7.45, 7.803], [1.223, 1.496, 5.354], [10.436, 5.511, 9.984], [0.985, 10.16, 13.226], [8.544, 4.627, 5.323], [3.38, 9.096, 9.91], [0.797, 4.043, 5.347], [3.859, 3.685, 13.961], [3.434, 2.932, 5.638], [7.119, 10.295, 9.946], [5.918, 7.465, 7.116], [4.088, 4.281, 7.737], [10.306, 6.548, 5.345], [4.028, 0.397, 12.849], [8.363, 1.619, 7.689], [0.286, 5.98, 8.483], [0.427, 7.445, 13.151], [2.669, 10.062, 6.189], [6.743, 5.571, 12.306], [9.507, 0.617, 8.311], [7.537, 9.067, 8.944], [5.611, 6.534, 8.408], [2.092, 7.518, 6.175], [8.942, 9.605, 8.416], [4.738, 3.371, 6.541], [1.138, 0.259, 15.806], [9.603, 0.89, 9.982], [7.131, 2.637, 8.078], [1.788, 3.089, 7.601], [5.892, 5.64, 13.65], [5.706, 2.26, 7.311], [6.842, 6.506, 6.179], [5.142, 2.193, 11.595], [2.439, 8.771, 11.184], [0.238, 0.443, 14.443], [3.857, 1.091, 11.392], [4.743, 8.233, 10.069], [1.5, 5.17, 12.006], [3.936, 0.149, 10.075], [8.937, 9.676, 11.89], [0.006, 3.168, 11.2], [2.215, 1.277, 16.484], [1.221, 6.035, 13.299], [1.808, 2.898, 5.963], [3.081, 8.616, 6.823], [8.86, 7.231, 15.147], [1.96, 9.039, 23.585], [9.045, 7.935, 19.682], [5.46, 9.037, 23.581], [9.088, 5.377, 19.884], [0.227, 6.714, 19.376], [5.339, 7.424, 15.588], [3.71, 2.64, 23.147], [2.002, 0.134, 20.026], [3.526, 1.33, 19.426], [7.028, 8.919, 14.138], [2.898, 0.357, 17.625], [3.713, 4.109, 21.756], [7.212, 4.108, 21.765], [4.786, 1.783, 14.105], [1.968, 6.596, 23.529], [0.581, 5.073, 14.43], [0.209, 4.112, 21.768], [7.209, 2.635, 23.152], [1.931, 5.493, 19.92], [5.445, 0.656, 19.752], [8.959, 6.595, 23.536], [3.768, 6.954, 19.562], [0.265, 1.212, 19.472], [10.477, 7.729, 17.439], [3.227, 1.725, 15.348], [1.775, 2.615, 19.381], [1.963, 3.788, 23.577], [7.214, 1.383, 21.565], [4.305, 5.54, 14.838], [3.718, 6.638, 21.571], [0.202, 1.386, 21.57], [3.729, 5.655, 18.08], [5.462, 5.227, 22.053], [0.207, 9.358, 21.771], [7.213, 6.636, 21.574], [5.439, 5.478, 19.97], [3.708, 9.357, 21.764], [8.958, 3.787, 23.585], [8.737, 4.258, 18.236], [2.188, 4.228, 18.081], [3.711, 7.889, 23.158], [1.58, 9.003, 17.22], [0.21, 7.891, 23.164], [8.96, 5.228, 22.061], [0.195, 10.304, 18.046], [5.461, 1.344, 23.517], [7.21, 7.888, 23.161], [3.709, 1.383, 21.565], [8.901, 0.138, 19.924], [7.212, 9.355, 21.767], [5.461, 6.593, 23.53], [7.119, 7.117, 19.465], [0.208, 2.64, 23.155], [9.332, 2.458, 18.835], [5.461, 10.471, 22.048], [0.212, 6.638, 21.579], [8.958, 9.039, 23.589], [1.958, 10.475, 22.054], [5.457, 3.786, 23.578], [5.411, 4.439, 18.141], [5.378, 8.07, 19.486], [4.004, 2.985, 18.307], [6.93, 3.119, 18.545], [1.958, 1.348, 23.522], [8.958, 10.475, 22.055], [7.328, 1.277, 19.214], [1.963, 5.228, 22.055], [9.282, 10.316, 14.74], [8.956, 1.345, 23.528], [7.132, 5.628, 18.13], [5.612, 4.869, 16.228], [2.396, 1.729, 11.441], [2.651, 4.772, 16.062], [1.936, 3.443, 14.765], [8.954, 9.236, 18.125], [6.626, 1.894, 14.656], [7.634, 0.324, 17.502], [7.48, 7.992, 17.575], [2.106, 7.935, 18.904], [8.822, 8.159, 13.341], [7.306, 0.254, 15.42], [0.44, 1.982, 13.93], [7.171, 6.513, 16.19], [10.255, 6.104, 16.0], [2.448, 8.643, 13.268], [1.416, 2.646, 16.795], [8.005, 6.591, 12.457], [2.73, 6.506, 13.716], [2.118, 8.431, 15.456], [0.297, 5.158, 17.923], [0.57, 1.444, 11.813], [5.277, 10.236, 15.276]]}, "run_times": ["melt and quench of 2 cells with the learned potential PET-MAD, 64 runs (165 atoms): 1,986 to 4,777 s each on 4 vCPUs (AMD EPYC, Intel Xeon).", "r²SCAN relaxation, 128 runs (165 atoms): 116 to 967 s each on 16 vCPUs (AMD EPYC, Intel Xeon).", "HSE06 single point, 4 runs (165 atoms): 430 to 681 s each on 16 vCPUs (AMD EPYC)."]}